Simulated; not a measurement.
{"series": "Ti in conducting borides, oxides and phosphides, on a metal's site", "what_changes": "the host", "about": "These values are gathered from the members' own records, and the series may have further members that aren't given here. A pair of members is compared in the methods that have both. The methods disagree on it if two put it in opposite orders, each by more than any stated margin, and it's otherwise too close to tell if one is within that margin. Signs are counted likewise. A percentage is null where the mean size is within the margin. Agreement between methods doesn't show that they're right.", "quantities": [{"quantity": "the solution energy from the guest's element, with the replaced atom going to its own pure element, in eV", "methods_and_checks": [{"for": ["ZrB₂ (Zr site)", "NbB₂ (Nb site)", "MoP (Mo site)", "HfB₂ (Hf site)", "TaB₂ (Ta site)", "IrO₂ (Ir site)"], "about": "Calculated in the DFT code at 0 K, at r²SCAN's structures, which began from a learned potential's search. The other methods are single points. These solution energies haven't been checked against measurements."}, {"for": ["RuO₂ (Ru site)"], "about": "The other methods are single points. These solution energies haven't been checked against measurements."}], "members": [{"member": "ZrB₂ (Zr site)", "note": "Its own record lists a doubt.", "r²SCAN": 0.29, "PBEsol": 0.3, "RPBE": 0.28, "optB86b-vdW": 0.3}, {"member": "NbB₂ (Nb site)", "note": "Its own record lists a doubt.", "r²SCAN": -1.22, "PBEsol": -1.15, "RPBE": -1.09, "optB86b-vdW": -1.2}, {"member": "MoP (Mo site)", "r²SCAN": -0.95, "PBEsol": -0.92, "RPBE": -0.87, "optB86b-vdW": -0.98}, {"member": "RuO₂ (Ru site)"}, {"member": "HfB₂ (Hf site)", "note": "Its own record lists a doubt.", "r²SCAN": 0.11, "PBEsol": 0.13, "RPBE": 0.08, "optB86b-vdW": 0.1}, {"member": "TaB₂ (Ta site)", "note": "Its own record lists a doubt.", "r²SCAN": -1.68, "PBEsol": -1.59, "RPBE": -1.55, "optB86b-vdW": -1.65}, {"member": "IrO₂ (Ir site)", "r²SCAN": -6.68, "PBEsol": -6.31, "RPBE": -6.35, "optB86b-vdW": -6.44}]}, {"quantity": "the migration barrier of the guest and a vacancy as a pair, along the easiest direction, in eV", "methods_and_checks": [{"for": ["ZrB₂ (Zr site)", "NbB₂ (Nb site)", "MoP (Mo site)", "HfB₂ (Hf site)", "TaB₂ (Ta site)", "IrO₂ (Ir site)"], "about": "Calculated in the DFT code at 0 K, at r²SCAN's structures, which began from a learned potential's search. The other methods are single points. In compounds, activation energies were on average 51% off the measured ones, and 9 of 10 were too high. That misses our mark for the values."}, {"for": ["RuO₂ (Ru site)"], "about": "The other methods are single points. In compounds, activation energies were on average 51% off the measured ones, and 9 of 10 were too high. That misses our mark for the values."}], "members": [{"member": "ZrB₂ (Zr site)", "note": "Its own record lists a doubt.", "r²SCAN": 5.81, "PBEsol": 5.98, "RPBE": 5.66, "optB86b-vdW": 5.79}, {"member": "NbB₂ (Nb site)", "note": "Its own record lists a doubt.", "r²SCAN": 6.07, "PBEsol": 6.37, "RPBE": 5.94, "optB86b-vdW": 6.04}, {"member": "MoP (Mo site)", "note": "Its own record lists a doubt.", "r²SCAN": 3.98, "PBEsol": 4.16, "RPBE": 3.83, "optB86b-vdW": 3.98}, {"member": "RuO₂ (Ru site)"}, {"member": "HfB₂ (Hf site)", "note": "Its own record lists a doubt.", "r²SCAN": 6.3, "PBEsol": 6.42, "RPBE": 6.02, "optB86b-vdW": 6.19}, {"member": "TaB₂ (Ta site)", "note": "Its own record lists a doubt.", "r²SCAN": 6.28, "PBEsol": 6.53, "RPBE": 6.05, "optB86b-vdW": 6.2}, {"member": "IrO₂ (Ir site)", "note": "Its own record lists a doubt.", "r²SCAN": 5.01, "PBEsol": 4.88, "RPBE": 4.35, "optB86b-vdW": 4.72}]}, {"quantity": "the activation energy at a fixed concentration of vacancies, in eV", "methods_and_checks": [{"for": ["ZrB₂ (Zr site)", "NbB₂ (Nb site)", "MoP (Mo site)", "HfB₂ (Hf site)", "TaB₂ (Ta site)", "IrO₂ (Ir site)"], "about": "Calculated in the DFT code at 0 K, at r²SCAN's structures, which began from a learned potential's search. The other methods are single points. In compounds, activation energies were on average 51% off the measured ones, and 9 of 10 were too high. That misses our mark for the values."}, {"for": ["RuO₂ (Ru site)"], "about": "The other methods are single points. In compounds, activation energies were on average 51% off the measured ones, and 9 of 10 were too high. That misses our mark for the values."}], "members": [{"member": "ZrB₂ (Zr site)", "note": "Its own record lists a doubt.", "r²SCAN": 5.75, "PBEsol": 5.92, "RPBE": 5.61, "optB86b-vdW": 5.73}, {"member": "NbB₂ (Nb site)", "note": "Its own record lists a doubt.", "r²SCAN": 6.07, "PBEsol": 6.37, "RPBE": 5.94, "optB86b-vdW": 6.04}, {"member": "MoP (Mo site)", "note": "Its own record lists a doubt.", "r²SCAN": 3.96, "PBEsol": 4.14, "RPBE": 3.82, "optB86b-vdW": 3.96}, {"member": "RuO₂ (Ru site)"}, {"member": "HfB₂ (Hf site)", "note": "Its own record lists a doubt.", "r²SCAN": 6.3, "PBEsol": 6.41, "RPBE": 6.02, "optB86b-vdW": 6.19}, {"member": "TaB₂ (Ta site)", "note": "Its own record lists a doubt.", "r²SCAN": 6.29, "PBEsol": 6.55, "RPBE": 6.07, "optB86b-vdW": 6.22}, {"member": "IrO₂ (Ir site)", "note": "Its own record lists a doubt.", "r²SCAN": 4.73, "PBEsol": 4.58, "RPBE": 4.04, "optB86b-vdW": 4.45}]}, {"quantity": "the binding energy of the lowest pair of the guest and a vacancy, positive where they attract, in eV", "methods_and_checks": [{"for": ["ZrB₂ (Zr site)", "NbB₂ (Nb site)", "MoP (Mo site)", "HfB₂ (Hf site)", "TaB₂ (Ta site)", "IrO₂ (Ir site)"], "about": "Calculated in the DFT code at 0 K, at r²SCAN's structures, which began from a learned potential's search. The other methods are single points. In compounds, activation energies were on average 51% off the measured ones, and 9 of 10 were too high. That misses our mark for the values."}, {"for": ["RuO₂ (Ru site)"], "about": "The other methods are single points. In compounds, activation energies were on average 51% off the measured ones, and 9 of 10 were too high. That misses our mark for the values."}], "members": [{"member": "ZrB₂ (Zr site)", "note": "Its own record lists a doubt.", "r²SCAN": 0.06, "PBEsol": 0.06, "RPBE": 0.05, "optB86b-vdW": 0.06}, {"member": "NbB₂ (Nb site)", "note": "Its own record lists a doubt.", "r²SCAN": 0.0, "PBEsol": 0.0, "RPBE": 0.0, "optB86b-vdW": 0.0}, {"member": "MoP (Mo site)", "note": "Its own record lists a doubt.", "r²SCAN": 0.02, "PBEsol": 0.02, "RPBE": 0.01, "optB86b-vdW": 0.01}, {"member": "RuO₂ (Ru site)"}, {"member": "HfB₂ (Hf site)", "note": "Its own record lists a doubt.", "r²SCAN": 0.0, "PBEsol": 0.0, "RPBE": 0.0, "optB86b-vdW": 0.01}, {"member": "TaB₂ (Ta site)", "note": "Its own record lists a doubt.", "r²SCAN": -0.02, "PBEsol": -0.02, "RPBE": -0.02, "optB86b-vdW": -0.02}, {"member": "IrO₂ (Ir site)", "note": "Its own record lists a doubt.", "r²SCAN": 0.28, "PBEsol": 0.3, "RPBE": 0.31, "optB86b-vdW": 0.27}]}]}